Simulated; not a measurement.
{"formula": "BaSi2O5", "space_group": "C2/c", "property": "surface energy and band edges", "of": {"face": "(1 0 -1)", "termination": "O (out of SiO), with Ba at 0.25 Å, half a plane of O at 0.53 Å, Si (out of SiO) at 1.09 Å and O at 1.44 Å beneath it as cut"}, "method": {"name": "r²SCAN on a slab, with HSE06 for the band edges that are marked so", "program": "dft", "known_error": "In our tests on ten faces, ionisation energies were on average 0.4 eV off in HSE06 and 0.8 in r²SCAN, and up to 1.1 and 1.7 too low (MgO), and seven faces' affinities 0.3 and 0.4 eV off on average, and up to 0.9 and 1.2; the surface energy is untested."}, "notes": ["Those differ slightly, which adds to the error of any difference between the runs, and can by itself fail a check.", "The cut parts groups that share a corner in the crystal, and leaves the bridging O on only one of them. Such a face may bond again in a way that wasn't found, and lie much lower.", "The band edges are the crystal's own, and leave out the face's states in the gap.", "The cut isn't flat, but goes round some atoms.", "The cut breaks 13.5 Ba–O (2.76 to 3.07 Å) and 1.7 Si–O (1.64 Å) bonds per nm², for the two new faces together.", "The slab is bare and stoichiometric. A learned potential (PET-OMat) chose its cut and starting positions, from which r²SCAN relaxed it, with its middle held. A reconstruction may have been missed.", "The remaining notes are on the crystal's structure and ground state.", "The gap in r²SCAN is typically 20 to 30% too narrow, by our tests."], "caution": "Some of these results are doubtful; see the notes after them.", "values": {"surface_energy_J_per_m2": 1.25, "ionisation_energy_eV": 5.81, "electron_affinity_eV": 0.33, "ionisation_energy_hse06_eV": 6.58, "electron_affinity_hse06_eV": 0.0, "gap_at_face_eV": 0.14, "filled_surface_states_above_valence_top_eV": 1.81, "empty_surface_states_below_conduction_bottom_eV": 3.53, "tensile_surface_stress_averaged_over_directions_N_per_m": 0.0, "outer_atoms_move_out_from_slab_middle_A": {"O": {"least": -0.06, "greatest": 0.08}}}, "structure": {"cell": {"a": 23.231, "b": 4.657, "c": 13.655, "beta": 97.53}, "sites": [["Ba", "4a", 0, 0, 0], ["Ba", "8f", 0.1638, 0.4523, 0.4362], ["Si", "8f", 0.0664, 0.1069, 0.7711], ["Si", "8f", 0.1022, 0.4116, 0.1504], ["Si", "8f", 0.237, 0.3758, 0.1795], ["O", "4e", 0, 0.77, 0.25], ["O", "8f", 0.0705, 0.4665, 0.5498], ["O", "8f", 0.0693, 0.1217, 0.1807], ["O", "8f", 0.0864, 0.0064, 0.3789], ["O", "8f", 0.1077, 0.3792, 0.7476], ["O", "8f", 0.1687, 0.322, 0.1355], ["O", "8f", 0.2297, 0.0072, 0.9061], ["O", "8f", 0.2369, 0.4354, 0.7806]], "relaxed_in": "r²SCAN", "starting_structure": "a measured one from the Crystallography Open Database", "slab": {"atoms": 144, "thickness_A": 18.6, "surface_cell": {"a": 4.66, "b": 25.36, "gamma": 90.0}}}, "ground_state": {"method": "r²SCAN", "program": "dft", "energy_above_hull_meV_per_atom": 0, "magnetic_order": "none"}, "notes_on_the_results": {"notes": ["The face's states suggest that broken Si–O bonds are left dangling, and a face that rebonds can have a far lower energy and other band edges.", "HSE06 was run on a mesh that is coarse for a slab with no gap, so its band edges are less sure."]}, "run_times": {"this_property": ["The learned potential PET-OMat, first guess at the structure, which DFT may not use (48 atoms): 16 s on 4 vCPUs (AMD EPYC).", "The learned potential PET-OMat, screening and relaxations of candidate slabs, 4 runs: from 3.1 min (at most 128 atoms, 1 face) to 14 min (at most 200 atoms, 9 faces) on 16 vCPUs (Intel Xeon), summing to 29 min.", "r²SCAN relaxation in a fixed cell, 7 runs (cell with vacuum): from 29 s (48 atoms, 8 k-points, 8 steps) to 6.6 min (144 atoms, 16 k-points, 10 steps) on 16 vCPUs (AMD EPYC), summing to 17 min.", "r²SCAN single point, 12 runs: from 8 s (48 atoms, 3 k-points, cell with vacuum) to 4.5 min (144 atoms, 36 k-points, cell with vacuum) on 16 vCPUs (AMD EPYC), summing to 15 min.", "r²SCAN single point with band energies, 3 runs (cell with vacuum): from 95 s (96 atoms, 10 k-points, bands at 22 k-points) to 6.0 min (144 atoms, 36 k-points, bands at 14 k-points) on 16 vCPUs (AMD EPYC), summing to 11 min.", "r²SCAN single point with band energies (48 atoms, 10 k-points, bands at 1 k-point): 22 s on 4 vCPUs (AMD EPYC).", "HSE06 single point (48 atoms, 10 k-points): 28 s on 32 vCPUs (AMD EPYC).", "HSE06 single point, 2 runs (96 atoms, cell with vacuum): 2.2 h (4 k-points) and 4.8 h (5 k-points) on 32 vCPUs (AMD EPYC).", "HSE06 single point (48 atoms, 3 k-points, cell with vacuum): 6.3 min on 16 vCPUs (AMD EPYC).", "Together these used 245 vCPU-hours.", "These runs were for 3 cuts of its faces together."]}}